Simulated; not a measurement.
{"formula": "HfNiAl", "space_group": "P-62m", "property": "phonon spectrum", "method": {"name": "harmonic phonons by finite displacements in r²SCAN", "program": "Our DFT code for the forces and phonopy 4.13 for the interpolation, with our own scripts for the force constants and sums", "known_error": "In our tests of r²SCAN, 11 of 136 crystals with a measured structure had an imaginary mode, and in 7 crystals whose lowest mode was at 20i to 73i cm⁻¹, VASP's lay within 9 cm⁻¹ of it."}, "notes": ["The force constants are from frozen waves at 6 distinct wavevectors, on a superlattice that is at least 13 Å across.", "The electrons are smeared by 0.15 eV, which weakens any anomaly that comes from the Fermi surface.", "The zone's boundary is listed only where a wave doubles the cell.", "In a metal an imaginary mode can depend on the functional: in our test on a compound without moments, one of about 70i cm⁻¹ in r²SCAN was a real 75 in PBEsol.", "The k-points can move a metal's low modes far: in our tests a denser mesh raised one by half in one metal, and made a large imaginary one real in another.", "The dispersion's lines are in the reciprocal axes of the conventional cell, and run from Γ up to the wave that doubles the primitive cell. A point with * is interpolated, which is least sure for the lowest branches, and can make a real mode imaginary.", "A negative frequency is an imaginary one.", "The values leave out spin–orbit coupling."], "caution": "Some of these results are doubtful; see the notes after them.", "values": {"has_imaginary_modes": true, "most_imaginary_frequency_cm-1": -36, "most_imaginary_at": "A", "highest_frequency_cm-1": 378, "optical_frequencies_at_gamma_cm-1": [109, 112, 112, 114, 114, 117, 164, 164, 176, 176, 179, 181, 195, 208, 208, 294, 294, 298, 302, 302, 330, 330, 338, 339], "frequencies_at_zone_boundary_cm-1": {"A": [-36, 88, 88, 106, 106, 106, 111, 111, 128, 150, 156, 164, 166, 166, 177, 177, 194, 194, 295, 295, 295, 310, 323, 323, 329, 329, 378], "L": [-33, 29, 87, 101, 101, 114, 118, 125, 126, 144, 148, 151, 161, 171, 177, 184, 191, 196, 294, 294, 296, 318, 320, 324, 326, 328, 375], "M": [74, 82, 86, 87, 97, 106, 111, 114, 130, 153, 163, 170, 179, 181, 185, 190, 209, 213, 289, 291, 295, 302, 306, 328, 330, 334, 340]}, "dispersion_cm-1": {"(ζ, 0, 0)": {"ζ = 0": [0, 0, 0, 109, 112, 112, 114, 114, 117, 164, 164, 176, 176, 179, 181, 195, 208, 208, 294, 294, 298, 301, 301, 329, 329, 338, 339], "ζ = 1/4*": [43, 49, 68, 100, 103, 107, 111, 118, 126, 160, 164, 173, 179, 181, 181, 190, 209, 211, 292, 292, 297, 302, 304, 329, 330, 336, 340], "ζ = 1/2": [74, 82, 86, 87, 97, 106, 111, 114, 130, 153, 163, 170, 179, 181, 185, 190, 209, 213, 289, 291, 295, 302, 306, 328, 330, 334, 340]}, "(ζ, ζ, 0)": {"ζ = 0": [0, 0, 0, 109, 112, 112, 114, 114, 117, 164, 164, 176, 176, 179, 181, 195, 208, 208, 294, 294, 298, 301, 301, 329, 329, 338, 339], "ζ = 1/3*": [78, 86, 86, 93, 93, 101, 118, 118, 123, 158, 158, 167, 180, 180, 183, 199, 199, 217, 289, 289, 295, 305, 305, 329, 329, 334, 340], "ζ = 1/2": [74, 82, 86, 87, 97, 106, 111, 114, 130, 153, 163, 170, 179, 181, 185, 190, 209, 213, 289, 291, 295, 302, 306, 328, 330, 334, 340]}, "(0, 0, ζ)": {"ζ = 0": [0, 0, 0, 109, 112, 112, 114, 114, 117, 164, 164, 176, 176, 179, 181, 195, 208, 208, 294, 294, 298, 301, 301, 329, 329, 338, 339], "ζ = 1/4": [77, 77, 93, 99, 105, 105, 114, 114, 119, 149, 156, 156, 170, 181, 181, 184, 200, 200, 295, 295, 297, 312, 312, 323, 330, 330, 364], "ζ = 1/2": [-36, 88, 88, 106, 106, 106, 111, 111, 128, 150, 156, 164, 166, 166, 177, 177, 194, 194, 295, 295, 295, 310, 323, 323, 329, 329, 378]}}, "density_of_states": {"bin_width_cm-1": 20, "percent_of_modes": [0, 1, 3, 3, 7, 14, 5, 7, 13, 8, 4, 0, 0, 0, 11, 8, 11, 2, 2], "percent_imaginary": 0.5}, "mean_frequency_cm-1": null, "zero_point_energy_meV_per_atom": null, "vibrational_entropy_J_per_K_mol_atoms": null, "isochoric_heat_capacity_J_per_K_mol_atoms": null}, "structure": {"cell": {"a": 6.837, "c": 3.43}, "sites": [["Hf", "3f", 0.4084, 0, 0], ["Ni", "1a", 0, 0, 0], ["Ni", "2d", "1/3", "2/3", 0.5], ["Al", "3g", 0.7504, 0, 0.5]], "relaxed_in": "r²SCAN", "starting_structure": "a calculated one from the Materials Project"}, "ground_state": {"method": "r²SCAN", "program": "our DFT code", "energy_above_hull_meV_per_atom": 0, "magnetic_order": "none"}, "notes_on_the_results": {"notes": ["The imaginary modes weren't calculated again with more k-points, although too few can make one where the bands are steep.", "There are imaginary modes at 2 of the 6 wavevectors that were calculated. The lowest calculated mode is 36i cm⁻¹ at A. It has 57% of its kinetic energy on Ni and 43% on Hf. Ni moves furthest. So the crystal, as calculated, would distort at 0 K, unless zero-point motion prevents it. Heat can make such a structure stable, which harmonic phonons can't show.", "The sums over the modes don't count as values, since they need every mode to be real. With every imaginary mode, which is 0.5% of all, taken as a real one of the same size, the sums over the zone give a mean frequency of 196 cm⁻¹, a zero-point energy of 36.5 meV per atom, and at 298 K an entropy of 30.8 and a heat capacity of 22.9 J/(K·mol of atoms). The lowest gap in the spectrum runs from 217 to 289 cm⁻¹."]}, "run_times": {"this_property": ["Our DFT code, r²SCAN single point (9 atoms, 1,024 k-points): 41 s on 4 vCPUs (AMD EPYC).", "Our DFT code, r²SCAN single point, 39 runs: from 37 s (9 atoms, 1,024 k-points) to 5.5 min (36 atoms, 256 k-points) on 16 vCPUs, summing to 95 min.", "phonopy, phonon spectrum and thermal properties from given force constants (9 atoms): 2 s on 4 vCPUs (AMD EPYC).", "phonopy, phonon density of states from given force constants (9 atoms): 2 s on 4 vCPUs (AMD EPYC).", "phonopy, phonon dispersion from given force constants (9 atoms): 2 s on 4 vCPUs (AMD EPYC).", "Together these used 25 vCPU-hours."]}}